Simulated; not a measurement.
{"formula": "RbI2Br4", "space_group": "Fddd", "property": "optical response and colour of a metal", "method": {"name": "r²SCAN+rVV10", "program": "dft", "known_error": "In our tests on 21 metals, its reflectance near 633 nm missed the measured one by 4 percentage points in the median, but by 19 to 28 in copper, TiN and AuAl₂, and in an earlier test by 38 in VN."}, "notes": ["The spectrum is that of independent particles, without local fields or spin–orbit coupling. The free electrons' damping isn't calculated, but taken as 0.1 eV. The transitions between bands are smeared by 0.1 eV, and their lifetimes, which would smooth peaks and dips, are left out.", "A reflectance is a flat surface's at normal incidence, and the colour is that of its mirror reflection in daylight. They and ε are means over polarisations. The film is free-standing and has that mean ε, and the sunlight is AM1.5G. The sphere is far smaller than the wavelength, and a value for a range is a mean over photon energy. The dip is the lowest clear local minimum from 390 to 750 nm, and its place is only rough.", "The lowest plasmon is taken as the first energy at which ε₁ rises through zero with an ε₂ under 2, or under 5 if that zero is sharp. The strongest peak of energy loss can lie far higher.", "The remaining notes are on the crystal's structure and ground state.", "The crystal's relaxation began in space group C2/c with 14 atoms in the primitive cell, and ended within 0.03 Å of the higher symmetry of space group Fddd."], "caution": "The crystal's structure or ground state is in some doubt; see the notes after the results.", "structure": {"origin_choice": 2, "cell": {"a": 8.326, "b": 15.921, "c": 17.15}, "sites": [["Rb", "8a", 0.125, 0.125, 0.125], ["I", "16d", 0.5, 0.5, 0.5], ["Br", "32h", 0.0576, 0.0053, 0.2932]], "relaxed_in": "r²SCAN+rVV10", "starting_structure": "a calculated one from the Alexandria database"}, "values": {"unscreened_plasma_energy_of_free_electrons_eV": 1.66, "least_unscreened_plasma_energy_over_polarisations_eV": 0.02, "polarisation_of_plasmon_and_onset": "along c", "lowest_plasmon_eV": 1.22, "interband_onset_eV": 1.72, "width_of_clear_window_above_plasmon_eV": 0.5, "reflectance_percent": {"450 nm": 13, "550 nm": 14, "633 nm": 17, "650 nm": 16}, "permittivity_at_633_nm": {"ε1": 4.6, "ε2": 2.7}, "dip_in_reflectance": {"wavelength_nm": 520, "reflectance_percent": 12}, "interband_ε2": {"0.5 eV": 0.19, "0.75 eV": 0.15, "1 eV": 0.12, "1.25 eV": 1.9, "1.5 eV": 0.61, "2 eV": 2.7, "3 eV": 0.74, "5 eV": 1.2}, "colour_CIELAB": {"L*": 45, "a*": 6, "b*": 3, "C*": 7}, "sunlight_absorbed_by_an_opaque_piece_percent": 81, "daylight_through_a_10_nm_film_percent": 85, "width_of_hyperbolic_range_eV": 1.58, "absorption_of_a_small_sphere_in_water_um2_per_um3": {"400 to 700 nm": 4.4, "700 to 1350 nm": 5.2}, "mean_interband_ε2_from_800_to_2500_nm": 0.62}, "ground_state": {"method": "r²SCAN+rVV10", "program": "dft", "energy_above_hull_meV_per_atom": 100, "magnetic_order": "none"}, "notes_on_the_results": {"notes": ["The free electrons' plasma energy is 1.66 eV (1.5 along a, 0.0 along b and 2.5 along c). The plasmon is given for light polarised along c, where the crystal conducts best. With the transitions between bands, the lowest plasmon lies at 1.22 eV, where that polarisation's ε₁ rises through zero and ε₂, with the free electrons' part, is 1.1. By axis, the lowest plasmons are: 0.51 eV along a, none under 8 eV along b and 1.22 eV along c.", "Up to 8 eV, the mean ε₂ of the transitions between bands has local peaks of 2.0 at 1.2 eV, 2.7 at 2.0 eV, 12 at 3.5 eV and 6.3 at 4.4 eV. For light polarised along c, the ε₂ of the transitions between bands first reaches 1 at 1.72 eV. It stays under 1 from the plasmon up to 1.72 eV, which is a clear window of 0.50 eV.", "At 633 nm, by axis, ε is 8.2 + 4.8i along a, 2.8 + 0.01i along b and 2.8 + 3.2i along c. Depending on the polarisation, it reflects 28% along a, 6% along b and 17% along c, a contrast of 21 points by the unrounded values.", "Between 0.5 and 5 eV, a small sphere of it in water absorbs with its most prominent peak at 0.91 eV, where its cross-section for each volume is 33 μm² per μm³ and ε is −3.5 + 1.0i for the polarisation that absorbs most. The sphere's plasmon needs ε₁ near −3.5 and a small ε₂.", "From 4.55 eV to 6.13 eV the crystal is hyperbolic: ε₁ is negative for one polarisation and positive for another, and in both larger in size than ε₂. The loss matters least at 5.40 eV, where ε is −3.2 + 0.22i along a, 3.4 + 0.01i along b and 2.3 + 0.09i along c. Its lower end is set by the negative ε₁, and just beyond it ε is −11 + 11i along a. Its upper end is set by the negative ε₁, and just beyond it ε is −0.10 + 0.10i along a. The next widest such range is from 0.30 to 1.09 eV.", "The remaining notes are on the crystal's structure and ground state.", "In our runs, under 1% of the halogen-rich crystals that began from a measured structure were metals without moments. So the real crystal may distort, split its valences or take moments, and have a gap, though HSE06 seldom opened one in such a metal's own structure."]}, "run_times": {"this_property": ["r²SCAN+rVV10 single point with independent-particle optics (14 atoms, 120 k-points, 60-point k-mesh for the optics, 220 bands, k·p interpolation between the k-points): 1.8 min on 16 vCPUs (Intel Xeon)."]}}